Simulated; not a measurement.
{"subject": "A step of wet etching: the Si–Si bond of SiF₃–SiH₃, attacked in water by H₂SO₅, as an oxidant, with 3 further water molecules", "context": "The cluster is a free molecule that stands for one site of silicon, with no lattice to hold it. The etchant is met in sulfuric acid with H₂O₂. Clusters and etchants are crossed systematically, so this needn't be a workable etch, and one step's rate isn't a film's etch rate.", "cluster_smiles": "F[Si:1](F)(F)[SiH3:2]", "etchant_smiles": "[OH:3][O:4]S(O)(=O)=O", "numbered_atoms": "1 is the centre, 2 leaves it, and 3 or an atom like it attacks, and parts from 4. Protons on N, O, S and halogens are free to move, so the names are of the starting forms.", "total_charge": 0, "method": {"search": "A learned potential (OrbMol-v2), with a correction for the solvent that we fitted to DFT, searched at random for the complexes, intermediates and saddles, with protons passing directly or by way of the other molecules. It kept only paths on which the named etchant breaks the named bond, though a water may bind the centre too, and which leave the cluster's other bonds whole. So an attack by another of the molecules, on another bond or on a capping group may be faster. Most of that search ran on a quicker network that we taught to copy the potential, which then refined the lowest. All structures are closed shells, so no path by way of radicals, or of the solid's own electrons and holes, was searched.", "structures_and_vibrations": "B3LYP-D4 in PySCF, in a C-PCM continuum of water with SMD's radii (but at least 2 Å for metals), then converged the lowest candidates, followed each saddle downhill to both its ends by relaxations in short steps, and gave the vibrations, by differences of its forces. Its basis is def2-SVP on H to F, and def2-TZVP on heavier atoms without the main groups' f functions, with diffuse functions on N, chalcogens and halogens. Every structure, vibration and energy here is from DFT or beyond. ", "energies": "Final energies are single points by PySCF, in the def2-TZVPD basis with density fitting, in SMD's continuum of water at 25 °C, with SMD18's radii for Br and I and at least 2 Å for each metal. Elements past Kr have def2's scalar-relativistic core potentials, and there is no other relativity, no spin–orbit coupling and no counterpoise correction. The second continuum is C-PCM, with 1.2 times the van der Waals radii (1.32 Å for H, and at least 2.4 Å for metals) and no surface tensions. The values in a vacuum are on the same structures. There most ions with two or more negative charges don't bind their last electrons, which only the basis holds in. CCSD(T) is a composite estimate of its basis limit in a vacuum, with ωB97M-V's solvation energy added: Hartree–Fock in quadruple zeta, MP2's correlation extrapolated from triple and quadruple zeta (both by PySCF), and Psi4's DLPNO-CCSD(T) less its local MP2 in triple zeta, with its normal cut-offs, but for a tight one on pairs and looser ones on triples. The bases are jun-cc-pV(n+d)Z for H, B to F and Al to Cl, cc-pwCVnZ for the d block, and aug-cc-pwCVnZ less its highest diffuse shell for the heavier p block, with core potentials from Cu on. The d block's outer cores and the heavier p block's d shells are correlated, and other cores are frozen. On 14 small reactions of ours, the local approximation was 0.014 eV (0.6% of their mean size) from canonical CCSD(T) on average, and at most 0.04 eV (3%), and bound every complex a little too weakly.", "charges_and_bond_orders": "Charges, Wiberg's bond orders (both in intrinsic atomic orbitals) and frontier levels are ωB97M-V's in SMD. Atoms are numbered by their lines in that point's own structure, and angles are in degrees.", "free_energies": "A free energy adds to each method's energy the zero-point and thermal terms of a rigid rotor and harmonic oscillator, with Grimme's free-rotor entropy for soft modes, at 1 mol/L. Each state is the lowest arrangement that was found for it, with no symmetry number or entropy of conformers, so values are for one bond. Changes of conformer and of hydrogen bonds, the moves of protons away from an intermediate's centre or within the reactants' and products' complexes, and a metal's uptake of water are all taken to be fast.", "barriers_and_rates": "The barrier is the largest rise in free energy along the path, from the separate reactants, their complex, or any intermediate that is reached before that rise's top. B3LYP-D4, with estimated thermal terms, judges which minima off the path are so reached. But where such a minimum seemed deep enough to raise the barrier, and its way in lay within about 30 kJ/mol of that top, ωB97M-V at 25 °C settles it for all methods. Every method's barrier is along the path that is lowest by ωB97M-V, which needn't be its own lowest. Rates are Eyring's, with no tunnelling or recrossing. The continuum is that of pure water at 25 °C at every temperature, which is a rough stand-in for a hot or concentrated bath, and its own entropy is counted in the energy. Bringing molecules together costs a gas's entropy here, so a barrier from the separate reactants probably grows too fast with temperature, by roughly 15 kJ/mol in 100 K, and these rates give no reliable activation energy."}, "known_errors": "These calculations missed their check against measurements, in every method. On 31 measured rates of molecules in water, ωB97M-V's barriers are 13 kJ/mol (17%) off on average, which is over a hundredfold in rate. It orders 49 of 53 clearly different pairs of molecules' rates rightly, but its differences are about as far off as the measured ones are large. Against 19 etch rates of Si, Ge and their compounds, each taken as one site's barrier, it's 27 kJ/mol (30%) off, and orders only 16 of 21 clear pairs rightly, so it doesn't predict selectivities. Its 22 activation energies are 30 kJ/mol (51%) too low on average. No molecule tested an oxidation, fluoride's attack on Si, or any bond of Si or Ge but Si–O, and nothing tested HfO₂, ZrO₂, a low-k film or any III–V compound but AlN. For Si–Si and Si–H bonds, ωB97M-V's barriers are 4 kJ/mol (5%) off on average against five etch rates of silicon, in baths with no oxidant. In our oxidations by peroxides, ωB97M-V is on average 14 kJ/mol (about 12% of the barrier) above CCSD(T) at 100 highest saddles whose O–O is over 1.7 Å, by up to 49, but on average level with it at 292 shorter ones. So a barrier with a long O–O is probably too high, and its choice between two mechanisms with unlike O–O lengths is unreliable. The products' complex is the lowest oxidised form that was found, which may lie further steps beyond the last saddle. In our own tests, three new searches in place of the one, with an earlier and less thorough way of following them up, moved 102 barriers by 4 kJ/mol (6%) on average, 13 of them by over 10, and by at most 26. Converging and vibrating the structures again in a triple-zeta basis on every atom moved 21 smaller cases' barriers by 1.2 kJ/mol (1.4%) on average, and by at most 4. The forces leave out the grid's response. Adding it, on a finer grid, moved 34 structures' free energies by 0.3 kJ/mol on average (0.4% of a typical barrier), and by at most 3.", "separate_reactants": {"about": "The zero of every level is the cluster alone at 1 mol/L, and the etchant together with its waters at 1 mol/L, each in the continuum. That leaves out the coming together of HSO₅⁻ and H₃O⁺ from a dilute bath, whose free energy is +20 kJ/mol by ωB97M-V at 1 mol/L, from three waters round each.", "cluster": {"centre": "Si2", "centre's_charge": 1.7, "centre's_neighbours": [{"atoms": "Si2–Si5", "group": "SiH₃, which leaves", "length_ang": 2.333, "bond_order": 0.93, "charge": 0.36}, {"atoms": "Si2–F1", "group": "F", "length_ang": 1.603, "bond_order": 0.65, "charge": -0.58, "hydrogen_bonds_accepted": 0, "angle_from_the_leaving_atom": 114}, {"atoms": "Si2–F3", "group": "F", "length_ang": 1.603, "bond_order": 0.65, "charge": -0.58, "hydrogen_bonds_accepted": 0, "angle_from_the_leaving_atom": 114}, {"atoms": "Si2–F4", "group": "F", "length_ang": 1.603, "bond_order": 0.65, "charge": -0.58, "hydrogen_bonds_accepted": 0, "angle_from_the_leaving_atom": 114}], "highest_filled_eV": -11.341, "lowest_empty_eV": 0.839}, "etchant_with_its_waters": {"molecules": "HSO₅⁻ + H₃O⁺ + 2 H₂O", "highest_filled_eV": -10.793}}, "mechanism": "oxidation in several steps", "lowest_path_found": [{"point": "the reactants' complex", "molecules": "HSO₅⁻ + Si₂H₃F₃ + H₃O⁺ + 2 H₂O", "free_energy_at_25_C_kJ_per_mol": {"ωB97M-V": 27.2, "PBE0-D3(BJ)": 28.6, "r²SCAN-D4": 25.2, "LC-ωPBE-D3(BJ)": 25.7, "ωB97M-V in C-PCM": 27.6}, "energy_without_thermal_terms_by_ωB97M-V_kJ_per_mol": -18.6, "centre": "Si2", "centre's_charge": 1.67, "centre's_neighbours": [{"atoms": "Si2–Si5", "group": "SiH₃, which leaves", "length_ang": 2.333, "bond_order": 0.93, "charge": 0.36}, {"atoms": "Si2–F1", "group": "F", "length_ang": 1.612, "bond_order": 0.63, "charge": -0.58, "hydrogen_bonds_accepted": 0, "angle_from_the_leaving_atom": 111}, {"atoms": "Si2–F3", "group": "F", "length_ang": 1.602, "bond_order": 0.64, "charge": -0.57, "hydrogen_bonds_accepted": 0, "angle_from_the_leaving_atom": 116}, {"atoms": "Si2–F4", "group": "F", "length_ang": 1.604, "bond_order": 0.64, "charge": -0.58, "hydrogen_bonds_accepted": 0, "angle_from_the_leaving_atom": 116}]}, {"point": "saddle 1", "what": "Between the two ends of its descents, Si2–O6 forms and H21 moves from O6 to O12.", "unstable_mode_per_cm": "390i", "that_mode_mostly_changes": ["O6–H21", "O12–H21"], "free_energy_at_25_C_kJ_per_mol": {"ωB97M-V": 58.7, "PBE0-D3(BJ)": 56.7, "r²SCAN-D4": 43.3, "LC-ωPBE-D3(BJ)": 59.3, "ωB97M-V in C-PCM": 65.1}, "energy_without_thermal_terms_by_ωB97M-V_kJ_per_mol": 11.7, "note": "By ωB97M-V, with the thermal terms, it lies under a neighbouring minimum, and so is no barrier from that side.", "centre": "Si2", "centre's_charge": 1.64, "centre's_neighbours": [{"atoms": "Si2–Si5", "group": "SiH₃, which leaves", "length_ang": 2.353, "bond_order": 0.89, "charge": 0.32}, {"atoms": "Si2–F1", "group": "F", "length_ang": 1.627, "bond_order": 0.61, "charge": -0.59, "hydrogen_bonds_accepted": 0, "angle_from_the_leaving_atom": 127}, {"atoms": "Si2–F3", "group": "F", "length_ang": 1.672, "bond_order": 0.54, "charge": -0.63, "hydrogen_bonds_accepted": 0, "angle_from_the_leaving_atom": 92}, {"atoms": "Si2–F4", "group": "F", "length_ang": 1.637, "bond_order": 0.59, "charge": -0.57, "hydrogen_bonds_accepted": 1, "angle_from_the_leaving_atom": 123}, {"atoms": "Si2–O6", "group": "O(O)", "length_ang": 1.932, "bond_order": 0.38, "charge": -0.44, "hydrogen_bonds_accepted": 1, "angle_from_the_leaving_atom": 86}], "other_changing_bonds": [{"atoms": "O6–H21", "length_ang": 1.235, "bond_order": 0.39}, {"atoms": "O12–H21", "length_ang": 1.186, "bond_order": 0.44}]}, {"point": "intermediate 1", "what": "an adduct", "molecules": "Si₂H₃SO₅F₃²⁻ + 2 H₃O⁺ + H₂O", "free_energy_at_25_C_kJ_per_mol": {"ωB97M-V": 61.2, "PBE0-D3(BJ)": 59.4, "r²SCAN-D4": 48.1, "LC-ωPBE-D3(BJ)": 61.0, "ωB97M-V in C-PCM": 82.5}, "energy_without_thermal_terms_by_ωB97M-V_kJ_per_mol": 6.0, "centre": "Si2", "centre's_charge": 1.65, "centre's_neighbours": [{"atoms": "Si2–Si5", "group": "SiH₃, which leaves", "length_ang": 2.362, "bond_order": 0.86, "charge": 0.29}, {"atoms": "Si2–F1", "group": "F", "length_ang": 1.69, "bond_order": 0.51, "charge": -0.64, "hydrogen_bonds_accepted": 0, "angle_from_the_leaving_atom": 90}, {"atoms": "Si2–F3", "group": "F", "length_ang": 1.629, "bond_order": 0.61, "charge": -0.6, "hydrogen_bonds_accepted": 0, "angle_from_the_leaving_atom": 125}, {"atoms": "Si2–F4", "group": "F", "length_ang": 1.637, "bond_order": 0.6, "charge": -0.6, "hydrogen_bonds_accepted": 0, "angle_from_the_leaving_atom": 125}, {"atoms": "Si2–O6", "group": "O(O)", "length_ang": 1.848, "bond_order": 0.46, "charge": -0.5, "hydrogen_bonds_accepted": 1, "angle_from_the_leaving_atom": 85}]}, {"point": "saddle 2", "what": "Between the two ends of its descents, Si5–O6 forms, Si2–Si5 breaks, O6–O7 breaks and H23 moves from O13 to O11.", "unstable_mode_per_cm": "405i", "that_mode_mostly_changes": ["O6–O7", "Si5–O6"], "free_energy_at_25_C_kJ_per_mol": {"ωB97M-V": 73.1, "PBE0-D3(BJ)": 62.5, "r²SCAN-D4": 34.3, "LC-ωPBE-D3(BJ)": 87.4, "ωB97M-V in C-PCM": 88.7}, "energy_without_thermal_terms_by_ωB97M-V_kJ_per_mol": 19.7, "centre": "Si2", "centre's_charge": 1.71, "centre's_neighbours": [{"atoms": "Si2–Si5", "group": "SiH₃, which leaves", "length_ang": 2.428, "bond_order": 0.71, "charge": 0.35}, {"atoms": "Si2–F1", "group": "F", "length_ang": 1.645, "bond_order": 0.58, "charge": -0.58, "hydrogen_bonds_accepted": 1, "angle_from_the_leaving_atom": 128}, {"atoms": "Si2–F3", "group": "F", "length_ang": 1.657, "bond_order": 0.56, "charge": -0.56, "hydrogen_bonds_accepted": 1, "angle_from_the_leaving_atom": 125}, {"atoms": "Si2–F4", "group": "F", "length_ang": 1.661, "bond_order": 0.54, "charge": -0.62, "hydrogen_bonds_accepted": 0, "angle_from_the_leaving_atom": 93}, {"atoms": "Si2–O6", "group": "O(O)", "length_ang": 1.713, "bond_order": 0.63, "charge": -0.57, "hydrogen_bonds_accepted": 0, "angle_from_the_leaving_atom": 72}], "other_changing_bonds": [{"atoms": "Si5–O6", "length_ang": 2.496, "bond_order": 0.17}, {"atoms": "O6–O7", "length_ang": 1.617, "bond_order": 0.75}, {"atoms": "O11–H23", "length_ang": 1.455, "bond_order": 0.22}, {"atoms": "O13–H23", "length_ang": 1.051, "bond_order": 0.59}]}, {"point": "the products' complex", "molecules": "Si₂H₃OF₃ + HSO₄⁻ + H₃O⁺ + 2 H₂O", "free_energy_at_25_C_kJ_per_mol": {"ωB97M-V": -516.4, "PBE0-D3(BJ)": -488.9, "r²SCAN-D4": -500.6, "LC-ωPBE-D3(BJ)": -508.4, "ωB97M-V in C-PCM": -512.6}, "energy_without_thermal_terms_by_ωB97M-V_kJ_per_mol": -574.5, "centre": "Si2", "centre's_charge": 2.11, "centre's_neighbours": [{"atoms": "Si2–Si5", "group": "SiH₃(O), which leaves", "length_ang": 3.197, "bond_order": 0, "charge": 1.04}, {"atoms": "Si2–F1", "group": "F", "length_ang": 1.587, "bond_order": 0.66, "charge": -0.57, "hydrogen_bonds_accepted": 0}, {"atoms": "Si2–F3", "group": "F", "length_ang": 1.584, "bond_order": 0.66, "charge": -0.56, "hydrogen_bonds_accepted": 0}, {"atoms": "Si2–F4", "group": "F", "length_ang": 1.594, "bond_order": 0.65, "charge": -0.57, "hydrogen_bonds_accepted": 0}, {"atoms": "Si2–O6", "group": "O(Si)", "length_ang": 1.572, "bond_order": 0.8, "charge": -1.01, "hydrogen_bonds_accepted": 0}]}], "barrier": {"at_25_C_kJ_per_mol": {"ωB97M-V": 73.1, "PBE0-D3(BJ)": 62.5, "r²SCAN-D4": 48.1, "LC-ωPBE-D3(BJ)": 87.4, "ωB97M-V in C-PCM": 88.7}, "range_over_the_methods_kJ_per_mol": 40.6, "that_range_as_percent_of_ωB97M-V's_barrier": 56, "by_ωB97M-V_it_runs": "from the separate reactants to saddle 2", "its_parts_by_ωB97M-V_kJ_per_mol": {"energy_in_a_vacuum": 14.7, "the_continuum": 5.0, "zero_point_energy": -0.2, "thermal_enthalpy": 0.0, "minus_T_times_entropy": 53.6}, "the_same_rise_by_the_structures'_B3LYP-D4_kJ_per_mol": 58.6}, "rates": [{"celsius": 25, "barrier_by_ωB97M-V_kJ_per_mol": 73.1, "log10_of_the_rate_per_second_with_1_mol_per_L_of_etchant_with_its_parts_together": {"ωB97M-V": 0.0, "PBE0-D3(BJ)": 1.8, "r²SCAN-D4": 4.4, "LC-ωPBE-D3(BJ)": -2.5, "ωB97M-V in C-PCM": -2.7}}, {"celsius": 80, "barrier_by_ωB97M-V_kJ_per_mol": 83.6, "log10_of_the_rate_per_second_with_1_mol_per_L_of_etchant_with_its_parts_together": {"ωB97M-V": 0.5, "PBE0-D3(BJ)": 2.1, "r²SCAN-D4": 4.3, "LC-ωPBE-D3(BJ)": -1.6, "ωB97M-V in C-PCM": -1.8}}, {"celsius": 130, "barrier_by_ωB97M-V_kJ_per_mol": 93.1, "log10_of_the_rate_per_second_with_1_mol_per_L_of_etchant_with_its_parts_together": {"ωB97M-V": 0.9, "PBE0-D3(BJ)": 2.2, "r²SCAN-D4": 4.2, "LC-ωPBE-D3(BJ)": -1.0, "ωB97M-V in C-PCM": -1.2}}], "net_reaction": {"about": "That bond's reaction with the neutral reagent, between separate molecules in the continuum with no explicit water, each at 1 mol/L but for water, which is pure. The path's own products may differ from these, as by taking up water. Against eight measured equilibria, ωB97M-V's net reactions are 28 kJ/mol (109%) too favourable for the four in which HF replaces a borate's OH, and 6 (47%) off on average for the rest.", "smiles": "F[Si](F)(F)[SiH3] + O=S(=O)(O)OO >> F[Si](F)(F)O[SiH3] + O=S(=O)(O)O", "free_energy_at_25_C_kJ_per_mol": {"ωB97M-V": -556.0, "PBE0-D3(BJ)": -532.5, "r²SCAN-D4": -540.9, "LC-ωPBE-D3(BJ)": -548.9, "CCSD(T)": -567.8, "ωB97M-V in C-PCM": -557.9}, "energy_without_thermal_terms_by_ωB97M-V_kJ_per_mol": -563.4}, "starts_in_the_search": 5306, "series": ["Si–SiH₃, with F or SiH₃ on the centre, in which what changes is the number of SiH₃ groups on the centre", "Si–SiH₃, with H or F on the centre, in which what changes is the number of F groups on the centre", "Si–SiH₃, with OH or F on the centre, in which what changes is the number of F groups on the centre", "MF₃–M′H₃, in which what changes is the elements M and M′", "SiF₃ bound to a larger piece of Si or SiGe, in which what changes is the group that leaves", "SiF₃ bound to a substituted Si, in which what changes is the group that leaves", "SiF₃ bound to a dopant, in which what changes is the group that leaves", "SiF₃–SiH₃ with each etchant"], "structures_ang": {"the separate cluster": ["F 1.771 1.424 -0.032", "Si 0.214 1.066 0.100", "F -0.516 1.972 -1.004", "F -0.239 1.682 1.509", "Si -0.243 -1.211 -0.113", "H 0.232 -1.633 -1.451", "H 0.488 -1.914 0.967", "H -1.707 -1.386 0.023"], "the reactants' complex": ["F -0.888 1.532 -3.752", "Si -0.412 0.633 -2.501", "F -1.116 1.352 -1.255", "F 1.153 0.966 -2.393", "Si -0.965 -1.607 -2.845", "O 1.068 -1.418 2.518", "O 1.846 -2.019 1.471", "S 1.833 -1.043 0.119", "O 2.376 0.233 0.556", "O 0.435 -0.963 -0.287", "O 2.679 -1.823 -0.748", "O 0.832 2.442 1.109", "O -1.819 -0.592 1.236", "O -1.366 1.717 2.082", "H -1.845 -2.054 -1.744", "H -1.692 -1.681 -4.136", "H 0.280 -2.400 -2.921", "H 1.751 -0.964 3.050", "H -1.581 0.741 1.736", "H 1.398 1.658 0.912", "H 1.345 2.985 1.729", "H -1.020 -0.804 0.700", "H -2.559 -0.593 0.608", "H -0.430 2.016 1.703", "H -1.303 1.686 3.053"], "saddle 1": ["F -1.451 1.600 1.735", "Si -0.188 1.959 0.774", "F 0.292 3.267 1.697", "F 1.111 1.066 1.217", "Si -0.243 3.257 -1.187", "O -0.713 0.488 -0.363", "O -0.735 -0.819 0.281", "S -0.237 -1.979 -0.804", "O -0.250 -3.124 0.086", "O -1.214 -1.984 -1.869", "O 1.095 -1.565 -1.240", "O -2.839 0.397 -1.508", "O 2.739 -1.102 0.752", "O 1.876 -3.055 2.046", "H -1.022 4.491 -0.910", "H 1.167 3.629 -1.475", "H -0.815 2.566 -2.367", "H -3.588 0.412 -0.885", "H 2.359 -0.269 1.111", "H -2.819 -0.498 -1.904", "H -1.815 0.511 -0.921", "H 2.228 -1.262 -0.105", "H 2.437 -1.897 1.390", "H 1.074 -3.250 1.514", "H 1.552 -2.838 2.936"], "intermediate 1": ["F -4.053 -1.671 1.233", "Si -2.708 -0.949 0.509", "F -3.642 0.034 -0.395", "F -2.349 -2.299 -0.343", "Si -1.854 -0.429 2.649", "O -1.178 -0.124 -0.119", "O -1.083 0.002 -1.579", "S -0.779 1.572 -1.985", "O 0.465 1.921 -1.278", "O -1.893 2.370 -1.537", "O -0.623 1.415 -3.414", "O 0.900 -1.497 0.284", "O 3.105 -0.140 0.550", "O 2.780 1.051 -1.714", "H -1.869 -1.657 3.486", "H -2.779 0.561 3.265", "H -0.483 0.138 2.671", "H 0.064 -0.883 0.132", "H 1.814 1.421 -1.601", "H 1.017 -2.054 -0.508", "H 1.748 -0.950 0.410", "H 3.105 0.469 1.310", "H 3.884 -0.712 0.664", "H 3.385 1.801 -1.864", "H 3.024 0.609 -0.828"], "saddle 2": ["F -2.470 0.118 0.358", "Si -1.389 1.321 0.061", "F -1.036 1.989 1.536", "F -2.577 2.438 -0.258", "Si -0.196 1.804 -1.999", "O -0.018 0.298 -0.017", "O 0.204 -0.767 1.180", "S 1.746 -1.153 1.200", "O 1.814 -2.122 2.271", "O 2.090 -1.680 -0.122", "O 2.494 0.089 1.473", "O 0.264 -2.357 -1.848", "O 1.403 2.043 2.598", "O -1.887 -2.487 -0.610", "H -0.937 2.891 -2.697", "H 1.189 2.276 -1.755", "H -0.158 0.627 -2.905", "H -0.674 -2.394 -1.337", "H 1.381 1.915 3.566", "H 0.980 -2.089 -1.182", "H 0.216 -1.652 -2.520", "H 0.464 2.072 2.273", "H 1.867 1.210 2.156", "H -2.625 -2.774 -1.171", "H -2.146 -1.616 -0.251"], "the products' complex": ["F -2.382 2.231 0.971", "Si -1.034 1.981 0.172", "F -1.335 0.953 -0.995", "F -0.759 3.362 -0.574", "Si 1.168 1.245 2.371", "O 0.197 1.628 1.083", "O -1.628 -2.699 0.224", "S -1.085 -1.786 1.424", "O -1.860 -0.555 1.407", "O 0.343 -1.547 1.133", "O -1.287 -2.616 2.593", "O 1.782 1.473 -1.630", "O -1.051 -1.685 -2.238", "O 1.258 -0.995 -1.219", "H 1.609 2.528 2.967", "H 0.406 0.468 3.367", "H 2.337 0.501 1.865", "H -1.468 -2.285 -0.670", "H 2.279 1.585 -2.457", "H 2.348 1.862 -0.943", "H 1.483 0.001 -1.358", "H -1.604 -0.936 -2.516", "H -1.118 -2.346 -2.947", "H 0.446 -1.219 -1.773", "H 0.953 -1.148 -0.260"]}, "run_times": ["search by a learned potential (OrbMol-v2) plus a model of solvation (25 atoms): 825 s on 32 vCPUs (AMD EPYC).", "convergence of saddles, with the descents to their ends, by B3LYP-D4 in C-PCM water, in PySCF, 2 runs (25 atoms): 1,008 to 1,629 s each on 16 vCPUs (AMD EPYC, Intel Xeon).", "relaxation of the lowest candidates by B3LYP-D4 in C-PCM water, in PySCF, 3 runs (25 atoms): 572 to 930 s each on 16 vCPUs (AMD EPYC).", "vibrations by B3LYP-D4 in C-PCM water, in PySCF, 5 runs (25 atoms): 554 to 868 s each on 32 vCPUs (AMD EPYC, Intel Xeon).", "search by a learned potential (OrbMol-v2) plus a model of solvation, 4 runs (7 to 9 atoms): 22 to 193 s each on 4 vCPUs (AMD EPYC).", "relaxation of the lowest candidates by B3LYP-D4 in C-PCM water, in PySCF, 4 runs (7 to 9 atoms): 35 to 142 s each on 4 vCPUs (AMD EPYC).", "vibrations by B3LYP-D4 in C-PCM water, in PySCF, 4 runs (7 to 9 atoms): 79 to 151 s each on 4 vCPUs (AMD EPYC, Intel Xeon).", "search by a learned potential (OrbMol-v2) plus a model of solvation (17 atoms): 750 s on 16 vCPUs (AMD EPYC).", "relaxation of the lowest candidates by B3LYP-D4 in C-PCM water, in PySCF (17 atoms): 199 s on 8 vCPUs (AMD EPYC).", "vibrations by B3LYP-D4 in C-PCM water, in PySCF (17 atoms): 281 s on 16 vCPUs (AMD EPYC).", "def2-TZVPD single points in PySCF, in four functionals in SMD water, and in ωB97M-V also in C-PCM and a vacuum, 5 runs (25 atoms): 661 to 866 s each on 8 vCPUs (AMD EPYC, Intel Xeon).", "def2-TZVPD single points in PySCF, in four functionals in SMD water, and in ωB97M-V also in C-PCM and a vacuum, 5 runs (7 to 17 atoms): 77 to 347 s each on 4 vCPUs (AMD EPYC)."]}